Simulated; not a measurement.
{"formula": "KMnCrCl6", "space_group": "P-31c", "property": "orbital make-up of the electronic states", "method": {"name": "r²SCAN+U+rVV10 (U = 1.7 eV on Mn and 1 eV on Cr), with Löwdin's projections of the states", "program": "our DFT code", "known_error": "In our tests on eleven compounds of Cr to Ni, VASP's U, which acts on other orbitals than our DFT code's, gave the d states 1 to 9 points more of the valence edge, in one made the lowest empty state another band's, and moved the d states' centre up by up to 0.4 eV and the anion's p down by up to 0.6 in the five where those were compared, while another choice of orbitals often changes a share by 10 to 60% of itself."}, "notes": ["Our DFT code projects the states on free atoms' orbitals, made orthogonal by Löwdin's method, and our own script averages over energy, so counts and shares are approximate.", "A shell's centre is the mean energy of the middle 80% of its filled states, over all its element's atoms, and its marks are the means around their 10% and 90% points. Its count includes its share of the bonds, so a formally empty shell has one too.", "Energies are from the valence-band top, and states are counted down to −12 eV, or −17 for K 3p, Cr 3d and Cl 3p. A shell may have gaps between its marks, so its centre is a mean and needn't be a level. Weight in a distant band can pull a mark far out, and the centre too.", "The U lowers the filled states of the shell that it acts on and raises the empty ones, so these figures depend on its size.", "The shares of the highest filled and the lowest empty state are means over any states that are degenerate with them. Those within 0.3 eV can differ, since a flatter band nearby can outweigh that state.", "The rest of the states lies in shells that aren't named, such as most elements' outer s, or in no orbital, as between the atoms. Most metals' empty p shells aren't projected on, so their neighbours' counts and shares take in part of that weight.", "The remaining notes are on the crystal's structure and ground state.", "In our tests on five chlorides and bromides, the gap in r²SCAN with a U was up to 1.5 eV too narrow.", "r²SCAN+U+rVV10 can choose the wrong magnetic order, or give one to a crystal that really has none."], "caution": "The crystal's structure or ground state is in some doubt; see the notes after the results.", "structure": {"cell": {"a": 6.36, "c": 13.467}, "sites": [["K", "2b", 0, 0, 0], ["Mn", "2c", "1/3", "2/3", 0.25], ["Cr", "2d", "2/3", "1/3", 0.25], ["Cl", "12i", 0.0201, 0.377, 0.6479]], "relaxed_in": "r²SCAN+U+rVV10 (U = 1.7 eV on Mn and 1 eV on Cr)", "starting_structure": "a calculated one from the Alexandria database"}, "values": {"filled_shells": {"K 3p": {"electrons_per_atom": 6.0, "centre_eV": -11.97, "lower_mark_eV": -12.0, "upper_mark_eV": -11.9}, "Mn 3d": {"electrons_per_atom": 5.2, "centre_eV": -2.61, "lower_mark_eV": -4.1, "upper_mark_eV": -0.4}, "Cr 3d": {"electrons_per_atom": 4.4, "centre_eV": -2.58, "lower_mark_eV": -5.3, "upper_mark_eV": -0.9}, "Cl 3p": {"electrons_per_atom": 5.6, "centre_eV": -2.39, "lower_mark_eV": -4.0, "upper_mark_eV": -1.0}}, "shares_within_0.3_eV_of_the_valence_band_top_percent": {"Cl 3p": 63, "Mn 3d": 33, "Cr 3d": 2, "the rest": 2}, "shares_within_0.3_eV_of_the_conduction_band_bottom_percent": {"Cr 3d": 61, "Cl 3p": 33, "the rest": 6}, "shares_of_the_highest_filled_state_percent": {"Cl 3p": 64, "Mn 3d": 31, "Cr 3d": 3, "the rest": 1}, "shares_of_the_lowest_empty_state_percent": {"Cr 3d": 62, "Cl 3p": 31, "the rest": 6}, "other_spins_edge_below_the_valence_band_top_eV": 1.05, "other_spins_edge_above_the_conduction_band_bottom_eV": 1.27, "top_and_bottom_have_opposite_spins": false}, "ground_state": {"method": "r²SCAN+U+rVV10", "program": "our DFT code", "energy_above_hull_meV_per_atom": 18, "magnetic_order": "ferromagnetic", "kind_of_order_is_decided_in_this_method": false}, "notes_on_the_results": {"notes": ["The highest energy at which K 3p holds most of the states is −11.89 eV, and the next band begins 7.15 eV above that.", "The remaining notes are on the crystal's structure and ground state.", "The magnetic order is undecided, since the lowest states are too close to rank with confidence."]}, "run_times": {"this_property": ["Our DFT code, r²SCAN+U+rVV10 single point with density of states (18 atoms, 75 k-points, 500-point k-mesh for the density of states, spin-polarised): 1.8 min on 16 vCPUs (Intel Xeon)."]}}